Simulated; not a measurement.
{"formula": "Hg3AsS4Cl", "space_group": "P6_3mc", "property": "lattice thermal conductivity", "of": {"temperature_K": 600}, "method": {"name": "the phonons' Boltzmann equation with three-phonon, four-phonon and isotope scattering, and wave-like tunnelling between branches, on forces from r²SCAN+rVV10", "program": "The DFT code, phono3py 4.13 and FourPhonon 1.3, with our own scripts for the force constants", "known_error": "In our tests near 300 K, some in PBEsol, crystals that were too anharmonic for this method or had imaginary modes came out at 0.3 to 4 times the measured value."}, "notes": ["Wavevectors q are in the reciprocal axes of the conventional cell.", "The values leave out spin–orbit coupling.", "The remaining notes are on the crystal's structure and ground state.", "The gap in r²SCAN+rVV10 is typically 20 to 30% too narrow, by our tests."], "caution": "Some of these results are doubtful; see the notes after them.", "structure": {"cell": {"a": 7.485, "c": 8.941}, "sites": [["Hg", "6c", 0.4962, 0.5038, 0], ["As", "2a", 0, 0, 0.0208], ["S", "2b", "1/3", "2/3", 0.1411], ["S", "6c", 0.1483, 0.8517, 0.3829], ["Cl", "2b", "1/3", "2/3", 0.718]], "relaxed_in": "r²SCAN+rVV10", "starting_structure": "a measured one from the Crystallography Open Database"}, "values": {"conductivity_W_per_m_K": null}, "ground_state": {"method": "r²SCAN+rVV10", "program": "dft", "energy_above_hull_meV_per_atom": 8, "magnetic_order": "none"}, "notes_on_the_results": {"notes": ["The conductivity isn't settled, since at 600 K the calculated widths of its phonons are on average 19.0% of their frequencies, counting none as over 100%, and we trust this perturbation theory only up to 8%. Without four-phonon scattering, whose calculated rates are unsure once they are so high, the mean width would be 8.0%. The fitted force constants give no imaginary phonon.", "The solution itself came to 0.34 W/(m K), as a mean over directions. That and the figures below may be far off, and count as no values. In our tests, crystals that were too anharmonic mostly came out at 0.4 to 0.9 times their measured conductivities, but CuI at 4 times. The force constants were fitted to the forces in 78 randomly displaced supercells, with Born charges found by perturbation theory with r²SCAN.", "By direction, the solution came to 0.40 W/(m K) in the plane of a and b, and 0.22 along c.", "The heat capacity is 1.69 MJ/(m³ K). In displacements as large as classical thermal motion's, the cubic forces are 29% of the harmonic ones. The strongest bonds set that figure, which says little of a loosely held atom. Over all the modes, most of which carry little heat, the phonons' widths are on average 19.0% of their frequencies, and would be 8.0% without four-phonon scattering. Four-phonon collisions make 55% of the scattering of those that carry the heat.", "Half of the heat is carried by phonons below 26 cm⁻¹, and nine tenths below 105, in a spectrum that reaches 383 and whose widest gap runs from 164 to 207. Half is carried by free paths of over 5.8 nm, in modes that hold 0.48% of the heat capacity. Half is carried by phonons that are faster than 1.3 km/s, and half by those that live longer than 4.6 ps. These medians follow whichever modes still carry the heat, so more scattering can raise them.", "By frequency, in steps of 50 cm⁻¹ from zero, the shares of the heat are 83, 7, 1, 0, 2, 1 and 5%, with 1% above 350. By branch, counted from the lowest at each wavevector, the first 6 carry 24, 18, 4, 0, 12 and 1%, and the other 48 together 41%.", "These are the 8 modes with the largest shares of the heat on this mesh of 343 wavevectors, each with its number of equivalent wavevectors, its frequency, speed and lifetime, and their joint share: branch 5 at q = (1/7, 0, 0), ×6, 26 cm⁻¹, 3.2 km/s, 5.2 ps, 10.6%; branch 1 at q = (1/7, 0, 1/7), ×12, 13 cm⁻¹, 1.4 km/s, 13 ps, 7.9%; branch 1 at q = (1/7, 0, 0), ×6, 10 cm⁻¹, 1.3 km/s, 15 ps, 5.3%; branch 2 at q = (1/7, 0, 1/7), ×12, 15 cm⁻¹, 1.4 km/s, 7.1 ps, 4.9%; branch 2 at q = (1/7, 0, 0), ×6, 13 cm⁻¹, 1.6 km/s, 7.9 ps, 4.2%; branch 7 at q = (1/7, 0, 1/7), ×12, 28 cm⁻¹, 2.9 km/s, 1.3 ps, 3.6%; branch 1 at q = (0, 0, 1/7), ×2, 8 cm⁻¹, 1.4 km/s, 36 ps, 3.4%; branch 2 at q = (0, 0, 1/7), ×2, 8 cm⁻¹, 1.4 km/s, 36 ps, 3.4%. The modes nearest Γ also stand for the longer waves that the mesh misses, so their shares, and those of the lowest frequencies, depend on the mesh. The four-phonon rates are sampled at random, so the lifetime and share of a mode that is scattered mostly that way can be far off.", "It would be 87% higher without four-phonon scattering, the same with one isotope of each element, and the same by relaxation times, which treat every collision as resisting the flow. Tunnelling between modes gives 52% of it, or 0.18 W/(m K), which is left out of the shares of the heat above. Our own correction for the longest sound waves, which phono3py's mesh samples poorly, gives 9% of the conductivity. In grains of 100 nm, whose walls scatter every phonon, it is 0.32 W/(m K), or 94% as much. That includes 0.18 W/(m K) of tunnelling, which was calculated again with the walls' scattering added to the modes' widths. Of the heat in those grains, tunnelling aside, half is carried below 26 cm⁻¹ and nine tenths below 212, and the lowest three branches carry 43%. With tunnelling, the conductivity within such a grain is 0.38 W/(m K) along a, 0.38 along b and 0.20 along c. Tunnelling isn't calculated again for the mean values without four-phonon scattering and with one isotope of each element, but is held at 0.18 W/(m K).", "By the fitted force constants, the lowest optical mode at Γ is 22 cm⁻¹, with 96% of its kinetic energy on Hg; and the lowest mode of the waves that double the cell, at A, is 21 cm⁻¹, moving the atoms mostly perpendicular to c, with 87% of its kinetic energy on Hg. Under 40 cm⁻¹ the fit can be off by tens of cm⁻¹, and can hide a weak instability. A mode can be low because its atoms are heavy, so these shares needn't show which atom is held most loosely.", "At 600 K its phonons are strongly damped. Heat then also shifts their frequencies, which is left out, and can change the value by a third or more.", "A separate calculation of its harmonic spectrum, by frozen waves, found no imaginary mode at its own wavevectors."]}, "run_times": {"this_property": ["Drawing of randomly displaced supercells: 2 s on 4 vCPUs (AMD EPYC).", "r²SCAN+rVV10 single point, 82 runs: from 13 s (54 atoms, 6 k-points) to 50 s (90 atoms, 6 k-points) on 16 vCPUs (AMD EPYC), summing to 34 min.", "r²SCAN DFPT permittivity and Born charges with their ground state (18 atoms, 48 k-points, 100-point k-mesh for the density and further k-points of its own for the field's response): 56 s on 16 vCPUs (AMD EPYC).", "phono3py and FourPhonon, phonon Boltzmann transport with three-phonon scattering and randomly sampled four-phonon processes, after a fit of force constants to given forces (18 atoms, 343 three-phonon q-points): 2.2 min on 16 vCPUs (Intel Xeon).", "Together these used 9.8 vCPU-hours."]}}